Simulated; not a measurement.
{"formula": "CsLaGe2O6", "space_group": "C2/c", "property": "electric field gradients and quadrupole couplings", "method": {"name": "r²SCAN", "program": "dft", "known_error": "In our tests on 74 crystals, 83 quadrupole couplings of various elements lay typically 10% from the measured ones, and within 25% four times in five, though small ones can be far off."}, "notes": ["The gradients are for atoms at rest. Vzz is the tensor's principal value of largest size. A coupling is the size of eQVzz/h, for the isotope's tabulated quadrupole moment Q (Stone, IAEA, INDC(NDS)-0833, 2021). A site's number counts its element's sites in the structure's order.", "The remaining notes are on the crystal's structure and ground state.", "The gap in r²SCAN is typically 20 to 30% too narrow, by our tests."], "values": {"sites": {"Cs": {"Vzz_1e21_V_per_m2": 5.93, "asymmetry": 0.48, "isotope": "133Cs", "quadrupole_coupling_size_MHz": 0.492, "highest_NQR_line_MHz": 0.103}, "La": {"Vzz_1e21_V_per_m2": 22.2, "asymmetry": 0.11, "Vzz_axis": "at 67° to its shortest bond (to O)", "isotope": "139La", "quadrupole_coupling_size_MHz": 111, "highest_NQR_line_MHz": 23.7}, "Ge": {"Vzz_1e21_V_per_m2": -10.5, "asymmetry": 0.07, "isotope": "73Ge", "quadrupole_coupling_size_MHz": 49.9, "highest_NQR_line_MHz": 8.31}, "O1": {"Vzz_1e21_V_per_m2": 9.41, "asymmetry": 0.06, "isotope": "17O", "quadrupole_coupling_size_MHz": 5.83, "highest_NQR_line_MHz": 1.75}, "O2": {"Vzz_1e21_V_per_m2": 10.1, "asymmetry": 0.18, "isotope": "17O", "quadrupole_coupling_size_MHz": 6.23, "highest_NQR_line_MHz": 1.86}, "O3": {"Vzz_1e21_V_per_m2": 12.7, "asymmetry": 0.29, "isotope": "17O", "quadrupole_coupling_size_MHz": 7.87, "highest_NQR_line_MHz": 2.32}}}, "structure": {"cell": {"a": 10.985, "b": 10.681, "c": 5.769, "beta": 100.17}, "sites": [["Cs", "4e", 0, 0.1779, 0.25], ["La", "4e", 0, 0.621, 0.25], ["Ge", "8f", 0.2242, 0.0812, 0.8045], ["O", "8f", 0.1153, 0.4357, 0.1366], ["O", "8f", 0.1541, 0.2257, 0.7595], ["O", "8f", 0.1664, 0.0072, 0.0425]], "relaxed_in": "r²SCAN", "starting_structure": "a calculated one from the Alexandria database"}, "ground_state": {"method": "r²SCAN", "program": "dft", "energy_above_hull_meV_per_atom": 45, "magnetic_order": "none"}, "run_times": {"this_property": ["r²SCAN single point with electric field gradients (20 atoms, 147 k-points): 18 s on 16 vCPUs (Intel Xeon)."]}}